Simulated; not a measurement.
{"formula": "ZnInGaO4", "space_group": "R3m", "property": "a dopant's or impurity's charge states, levels and formation energy", "of": {"defect": "Fe on In's site"}, "series": ["Guests on In's site in ZnInGaO4 (R3m)", "Fe on In's site in different crystals"], "results": {"r²SCAN": {"method": {"name": "r²SCAN supercell at one k-point, searched from several starting structures in PBEsol, corrected for its size, and set against HSE06's band edges", "program": "VASP 6.6.1 for the supercells and the alignment of the band edges, and our DFT code for the host's permittivities, gap in HSE06 and competing phases, with our own scripts for the search, the relaxations and the size correction", "known_error": "As it's run here, against 45 measured levels of 3d metals on a site (19 in Si or Ge), this method was 0.21 eV off on average, or 17% of the gap (101% at worst), and mostly too high, where guessing mid-gap is 24% off. Any that it didn't find in the gap (8) count as at its edge. That missed our pass mark, since it often mistook the change from one guest to another. As it's run here, 30 levels of 3d metals were 0.19 eV from measured ones on average, or 22% of their mean depth, and mostly too high. Any that it didn't find in the gap (1) count as at its edge. The tests of the method as it's run here weren't blind: the calculation, and our rules for which values count, were refined after results on those cases had been seen, though nothing was fitted to them. With earlier builds and no larger supercell, a blind test passed our mark on 28 levels of Ti to Cu, nearly all in tetrahedral semiconductors, whose depths were 0.18 eV from measured ones on average (21% of the mean depth), though both in gaps of over 3.5 eV were 0.8 eV too high. Formation energies were checked only for 8 interstitial 3d metals in Si, and were 0.43 eV (16%) from measured ones on average, and mostly too low.", "formation_energies": "They are VASP's, and aren't shifted to our DFT code's, since no repeat in that code gave one. Only one of the host's elements is set by our DFT code's formation energy of the host. VASP's PAW files here are lighter, and on 247 binary compounds such files' formation energies differed from our DFT code's by 2% on average, but by up to 0.6 eV an ion in oxides."}, "values": {"stable_charges": null, "transition_levels": null, "formation_energy_with_fermi_level_at_valence_band_top_eV": null, "formation_energy_with_fermi_level_in_mid_gap_eV": null}}, "HSE06": {"method": {"name": "HSE06 supercell at one k-point, with the atoms relaxed from where r²SCAN left them after a search in PBEsol, and also from where the other hybrid did, and corrected for its size", "program": "Our DFT code, after the semilocal runs in VASP 6.6.1, with our own scripts for the search, the relaxations and the size correction", "known_error": "As it's run here, against 45 measured levels of 3d metals on a site (19 in Si or Ge), this method was 0.18 eV off on average, or 16% of the gap (101% at worst), where guessing mid-gap is 24% off. Any that it didn't find in the gap (7) count as at its edge. That missed our pass mark, since it often mistook the change from one guest to another. As it's run here, 30 levels of 3d metals were 0.18 eV from measured ones on average, or 21% of their mean depth. Any that it didn't find in the gap (5) count as at its edge. The tests of the method as it's run here weren't blind: the calculation, and our rules for which values count, were refined after results on those cases had been seen, though nothing was fitted to them."}, "values": {"stable_charges": null, "transition_levels": null}}, "DD-RSH-CAM": {"method": {"name": "DD-RSH-CAM supercell at one k-point, with the atoms relaxed from where r²SCAN left them after a search in PBEsol, and also from where the other hybrid did, and corrected for its size", "program": "Our DFT code, after the semilocal runs in VASP 6.6.1, with our own scripts for the search, the relaxations and the size correction", "known_error": "As it's run here, against 42 measured levels of 3d metals on a site (19 in Si or Ge), this method was 0.23 eV off on average, or 19% of the gap (89% at worst), where guessing mid-gap is 24% off. Any that it didn't find in the gap (7) count as at its edge. That missed our pass mark, since it often mistook the change from one guest to another. It gave no value for 3 more. As it's run here, 27 levels of 3d metals were 0.44 eV from measured ones on average, or 51% of their mean depth. We count that as a miss. Any that it didn't find in the gap (7) count as at its edge. It gave no value for 3 more, which may be the harder ones. The tests of the method as it's run here weren't blind: the calculation, and our rules for which values count, were refined after results on those cases had been seen, though nothing was fitted to them."}, "values": {"stable_charges": null, "transition_levels": null}}}, "agreement": "No functional gave this defect settled charges or levels, so there are none to compare. At a charge of +3 the two hybrids ended in different structures. Each tried the other's only where its notes say so, and no value of r²SCAN's comes from either. At a charge of +3 their spins differ, with a net moment of 0 μB in r²SCAN, 4 μB in HSE06 and 6 μB in DD-RSH-CAM. At a charge of +2 their spins differ, with a net moment of 3 μB in r²SCAN, 3 μB in HSE06 and 7 μB in DD-RSH-CAM. At a charge of +1 their spins differ, with a net moment of 4 μB in r²SCAN, 4 μB in HSE06 and 6 μB in DD-RSH-CAM.", "explaining_quantities": {"about": "These are for the first supercell, and the charges that came out stable, except those whose energy is only an estimate. Each functional relaxes from the last one's structure, and stops once it's predicted to gain under 8 meV more (16 in r²SCAN, after its first step), so distances may be a few hundredths of an Å off its own minimum, or still the last one's. One k-point can split bonds that should be equal, by as much as 6% for a soft centre in a narrow gap, and so a splitting of that size doesn't show a real distortion. A guest's move off its site may be false too. Orbitals are Kohn–Sham ones at the supercell's one k-point, which misses the band edges, and count from that functional's own valence-band top with no correction for the cell's charge, so they aren't transition levels. The nearest atoms needn't all be bonded.", "host_band_edges_on_r²SCAN's_structure_with_the_mean_potentials_aligned": {"r²SCAN": {"valence_band_top_eV": 0.0, "conduction_band_bottom_eV": 1.76}, "HSE06": {"valence_band_top_eV": -0.96, "conduction_band_bottom_eV": 2.07}}, "r²SCAN": {"moments_and_shares": "within VASP's atomic spheres", "nearest_atoms_of_the_replaced_atom_Å": {"O": [2.18, 2.19, 2.19, 2.19, 2.19, 2.19]}, "by_charge": {"+2": {"is_settled": false, "nearest_atoms_Å": {"O": [1.9, 1.9, 1.91, 1.92, 1.93, 1.95]}, "guest_off_its_site_Å": 0.01, "largest_move_of_a_host_atom_Å": 0.3, "the_cell's_moment_μB": 3, "moment_on_the_guest_μB": 2.77, "highest_filled_orbital": {"eV": -0.17, "percent_on_the_guest": 0}, "lowest_empty_orbital": {"eV": 0.63, "percent_on_the_guest": 79}}, "+1": {"is_settled": false, "nearest_atoms_Å": {"O": [1.9, 1.92, 1.93, 1.95, 2.12, 2.18]}, "guest_off_its_site_Å": 0.02, "largest_move_of_a_host_atom_Å": 0.3, "the_cell's_moment_μB": 4, "moment_on_the_guest_μB": 3.52, "highest_filled_orbital": {"eV": -0.04, "percent_on_the_guest": 23}, "lowest_empty_orbital": {"eV": 0.68, "percent_on_the_guest": 40}}, "0": {"is_settled": false, "nearest_atoms_Å": {"O": [2.04, 2.05, 2.06, 2.1, 2.1, 2.12]}, "guest_off_its_site_Å": 0.03, "largest_move_of_a_host_atom_Å": 0.13, "the_cell's_moment_μB": 5, "moment_on_the_guest_μB": 4.16, "highest_filled_orbital": {"eV": 0.01, "percent_on_the_guest": 25}, "lowest_empty_orbital": {"eV": 1.9, "percent_on_the_guest": 92}}}}, "HSE06": {"moments_and_shares": "Hirshfeld's and Voronoi's, in our DFT code", "nearest_atoms_of_the_replaced_atom_Å": {"O": [2.18, 2.18, 2.18, 2.18, 2.19, 2.19]}, "by_charge": {"+2": {"is_settled": false, "nearest_atoms_Å": {"O": [1.9, 1.9, 1.91, 1.91, 1.92, 1.95]}, "guest_off_its_site_Å": 0.02, "largest_move_of_a_host_atom_Å": 0.29, "the_cell's_moment_μB": 3, "moment_on_the_guest_μB": 3.15, "highest_filled_orbital": {"eV": -0.19, "percent_on_the_guest": 0}, "lowest_empty_orbital": {"eV": 1.67, "percent_on_the_guest": 30}}, "+1": {"is_settled": false, "nearest_atoms_Å": {"O": [1.91, 1.92, 1.92, 1.94, 2.12, 2.18]}, "guest_off_its_site_Å": 0.02, "largest_move_of_a_host_atom_Å": 0.29, "the_cell's_moment_μB": 4, "moment_on_the_guest_μB": 3.68, "highest_filled_orbital": {"eV": -0.08, "percent_on_the_guest": 10}, "lowest_empty_orbital": {"eV": 1.73, "percent_on_the_guest": 32}}, "0": {"is_settled": false, "nearest_atoms_Å": {"O": [2.05, 2.05, 2.06, 2.1, 2.1, 2.12]}, "guest_off_its_site_Å": 0.03, "largest_move_of_a_host_atom_Å": 0.12, "the_cell's_moment_μB": 5, "moment_on_the_guest_μB": 4.28, "highest_filled_orbital": {"eV": -0.03, "percent_on_the_guest": 12}, "lowest_empty_orbital": {"eV": 3.92, "percent_on_the_guest": 75}}}}, "DD-RSH-CAM": {"moments_and_shares": "Hirshfeld's and Voronoi's, in our DFT code", "nearest_atoms_of_the_replaced_atom_Å": {"O": [2.18, 2.18, 2.18, 2.18, 2.19, 2.19]}, "by_charge": {"+3": {"is_settled": false, "nearest_atoms_Å": {"O": [1.93, 1.95, 1.97, 2.0, 2.1, 2.59]}, "guest_off_its_site_Å": 0.21, "largest_move_of_a_host_atom_Å": 0.43, "the_cell's_moment_μB": 6, "moment_on_the_guest_μB": 4.42, "highest_filled_orbital": {"eV": -0.02, "percent_on_the_guest": 0}, "lowest_empty_orbital": {"eV": 3.78, "percent_on_the_guest": 2}}, "+1": {"is_settled": false, "nearest_atoms_Å": {"O": [2.0, 2.05, 2.05, 2.07, 2.09, 2.12]}, "guest_off_its_site_Å": 0.12, "largest_move_of_a_host_atom_Å": 0.32, "the_cell's_moment_μB": 6, "moment_on_the_guest_μB": 4.46, "highest_filled_orbital": {"eV": -0.09, "percent_on_the_guest": 0}, "lowest_empty_orbital": {"eV": 3.56, "percent_on_the_guest": 2}}, "0": {"is_settled": false, "nearest_atoms_Å": {"O": [2.05, 2.06, 2.07, 2.09, 2.1, 2.11]}, "guest_off_its_site_Å": 0.02, "largest_move_of_a_host_atom_Å": 0.12, "the_cell's_moment_μB": 5, "moment_on_the_guest_μB": 4.47, "highest_filled_orbital": {"eV": -0.05, "percent_on_the_guest": 0}, "lowest_empty_orbital": {"eV": 5.54, "percent_on_the_guest": 1}}}}}, "structure": {"host": {"relaxed_in": "r²SCAN", "relaxed_by": "our DFT code", "cell": {"a": 3.311, "c": 25.765}, "sites": [["Zn", "3a", 0, 0, 0], ["In", "3a", 0, 0, 0.2157], ["Ga", "3a", 0, 0, 0.4317], ["O", "3a", 0, 0, 0.0977], ["O", "3a", 0, 0, 0.3553], ["O", "3a", 0, 0, 0.5074], ["O", "3a", 0, 0, 0.9235]], "starting_structure": "a calculated one from the Materials Project"}, "defect_in_r²SCAN": {"supercell_vectors_Å": [[-4.966, -8.601, 0.0], [4.966, -8.601, 0.0], [-1.655, -4.779, 8.588]], "the_16_nearest_atoms_from_the_guest_by_charge_Å": {"+2, not settled": [["O", 0.01, -1.62, 0.98], ["O", 1.42, 0.8, 0.98], ["O", -1.41, 0.81, 1.0], ["O", 0.0, 1.62, -1.03], ["O", -1.41, -0.81, -1.03], ["O", 1.43, -0.83, -1.04], ["O", 0.0, 0.0, -3.24], ["In", -1.64, 2.86, -0.04], ["In", -3.3, -0.01, -0.04], ["In", -1.65, -2.86, -0.04], ["In", 1.66, 2.86, -0.04], ["In", 1.67, -2.86, -0.05], ["In", 3.31, -0.02, -0.05], ["Zn", 0.02, -1.88, 2.99], ["Zn", 1.63, 0.92, 2.99], ["Zn", -1.61, 0.93, 3.04]], "+1, not settled": [["O", 1.43, 0.8, 0.97], ["O", 0.03, -1.66, 0.97], ["O", -1.41, -0.82, -1.03], ["O", 0.0, 1.65, -1.04], ["O", -1.59, 0.92, 1.05], ["O", 1.63, -0.94, -1.11], ["O", 0.05, -0.02, -3.21], ["In", -1.65, 2.84, 0.0], ["In", -3.28, 0.01, 0.0], ["In", -1.63, -2.86, -0.04], ["In", 1.66, 2.84, -0.05], ["In", 1.69, -2.85, -0.07], ["In", 3.31, -0.04, -0.07], ["Zn", 0.02, -1.87, 2.97], ["Zn", 1.63, 0.92, 2.97], ["Zn", -1.63, 0.94, 3.03]], "0, not settled": [["O", 0.01, -1.78, 1.0], ["O", 1.56, 0.89, 0.99], ["O", -1.56, 0.9, 1.0], ["O", -1.55, -0.89, -1.09], ["O", 0.0, 1.8, -1.09], ["O", 1.57, -0.91, -1.1], ["O", 0.01, 0.0, -3.18], ["In", -1.64, -2.84, -0.04], ["In", -3.28, 0.0, -0.05], ["In", -1.64, 2.85, -0.05], ["In", 1.65, -2.84, -0.05], ["In", 1.64, 2.84, -0.04], ["In", 3.29, 0.0, -0.05], ["Zn", 1.64, 0.95, 2.96], ["Zn", 0.0, -1.89, 2.97], ["Zn", -1.64, 0.95, 2.98]]}}}, "notes": {"on all the methods": ["Charges from +3 to −3 were calculated, in a supercell of 63 atoms whose images lie 9.9 Å apart. There, at one mean-value k-point, away from Γ, VASP relaxed 47 defect structures with PBEsol, and then, with r²SCAN, the best at each charge that the defect held. A relaxation stops, often at its first step in the second functional, once it is predicted to gain under 4 meV more in the first or 8 meV in the second (16 after its first step), and that gain is counted. One that runs out of steps may have up to 50 meV left. The size correction (after Kumagai and Oba) uses a static permittivity of 9.4 to 13.0 by axis.", "Only the nearest neighbours are listed, so longer bonds may be left out.", "Every value leaves out spin–orbit coupling, which in r²SCAN narrows the host's gap by 0.02 eV (1%).", "The host was relaxed with its symmetry kept. On a coarser k-mesh that both codes took, VASP's gap with the supercell's PAW files differs from our DFT code's in HSE06 by −0.051 eV (−1.7%), and in DD-RSH-CAM by −0.065 eV (−1.5%). The conduction-band bottom is set by our DFT code's gap, so depths below it from VASP's cells would change by as much against VASP's own.", "DD-RSH-CAM's share of exact exchange comes from the electronic permittivity in r²SCAN, and wasn't made self-consistent. Fitted to the screening in the random-phase approximation on r²SCAN's bands, its inverse range is 1.45 Å⁻¹.", "The search can miss a lower structure. In the quickest 59 settled defects of a random sample, twelve further random starting structures at each charge that they held lowered the least energy at some Fermi level by over 0.1 eV in 8, in r²SCAN's first supercell, and by up to 1.3 eV (26% of that gap). This record's search had no such random structures.", "To scale any error here, 0.1 eV is 3.3% of this crystal's gap in HSE06. The tests and other runs of ours that the methods' notes cite mostly used earlier builds of the programs."], "on r²SCAN": ["The band edges are HSE06's, by our DFT code, 3.0 eV apart, with the top placed by VASP. Aligned by the mean electrostatic potential, HSE06's valence-band top lies 0.96 eV below r²SCAN's, and its conduction-band bottom 0.32 eV above r²SCAN's, whose gap is 1.76 eV with the supercell's settings. Unless it is said below, a deep level stays put while those edges move, so its depth changes by that edge's shift.", "The defect's levels aren't settled, since at a charge of −1 a run didn't finish or didn't settle.", "The study goes on without counting those runs of the defect, so none of the numbers below is settled. That leaves no calculated state at a charge of −1, though one there may be stable. It may lie far lower, so any formation energy below may be far too high, and any charge beyond those that were calculated is a guess. As the Fermi level rises through the gap, the defect's charge goes from +2 to +1, then 0. (+2/+1) lies 0.73 eV above the valence-band top and 2.30 eV below the conduction-band bottom. (+1/0) lies 1.02 eV above the valence-band top and 2.01 eV below the conduction-band bottom.", "At a charge of 0, with five unpaired electrons and 86% of the atoms' spin on one Fe, it has 6 O at 2.04 to 2.12 Å, where In had 6 O at 2.19 Å. At a charge of +1, with four unpaired electrons and 90% of the atoms' spin on one Fe, it has 6 O at 1.90 to 2.18 Å, where In had 6 O at 2.19 Å. At a charge of +2, with three unpaired electrons and 90% of the atoms' spin on one Fe, it has 6 O at 1.90 to 1.95 Å, where In had 6 O at 2.19 Å.", "Formation energy, not settled: 0.66 eV with the Fermi level in mid-gap (−1.09 eV at the valence-band top and 0.66 eV at the conduction-band bottom), under the conditions of growth that favour the defect most, with chemical potentials, counted from the elements at 0 K, of −2.59 eV for Fe and −2.98 eV for In, in equilibrium with solid Fe₂O₃ from the Materials Project and solid In₂O₃ from the Materials Project. Where the energy is below zero, the defect would form until it had moved the Fermi level. These energies put the crystal 22 meV per atom above its competing phases of other formulas, which is within the functional's error, so it is taken as level with them, which narrows the chemical potentials' range or fixes them.", "At a charge of +1 the defect can capture an electron from the conduction-band bottom, which frees 2.01 eV. Its luminescence isn't settled, since its levels aren't, so these numbers are only for information. The atoms then move, by 2.1 amu^½ Å in mass-weighted distance, and give 1.04 eV to phonons, so the emission peaks at 0.96 eV. Of that relaxation, 0.31 eV is the correction for the cell's size, mostly for the ions' polarisation beyond it. The motion and its forces are only those within the cell. By the forces that set off that motion, the phonons' mean energy is 64 meV, and so the Huang–Rhys factor is 16. That makes the band 0.61 eV wide at half its height in the cold, and 0.66 eV at 300 K. The two states' parabolas cross 0.22 eV up, which is the classical barrier to capture without light. Any error in HSE06's gap passes into these energies.", "Where Fe has a partly filled d or f shell, its levels are less sure, since r²SCAN misplaces such a shell.", "The chemical potentials rest on energies at 0 K in r²SCAN, by our DFT code, of the elements, the host and any competing phases, each relaxed within its symmetry and searched for lower magnetic states in small cells. Those phases were picked from lists of known and predicted crystals by earlier calculations and learned potentials' estimates, so one may have been missed. Unmeasured cells that seem to be only the host with a little of the guest weren't counted.", "The formation energy depends only on the difference between the two chemical potentials, and other pairs may give the same."], "on HSE06": ["The defect's levels aren't settled, since at a charge of −1 a run didn't finish or didn't settle. The study goes on without counting those runs of the defect, so none of the numbers below is settled. That leaves no calculated state at a charge of −1, though one there may be stable. It may lie far lower, so any formation energy below may be far too high, and any charge beyond those that were calculated is a guess.", "Our DFT code then relaxed the perfect cell and nine of the defect's structures in HSE06, on the same lattice. The perfect cell's atoms moved by up to 0.01 Å, which gained 0.02 eV, and the defect's structures were given the same moves beforehand. The valence-band top and the gap of 3.06 eV are HSE06's by our DFT code for the crystal's own cell, whose atoms were relaxed likewise, but on a k-mesh and with its symmetry kept. That widened the gap by 0.03 eV.", "At each structure's end our DFT code searched for a lower electronic state, with the net spin free. The atoms were held in that search, so it can miss a state that is lower only once they have moved. For the states that count it found none more than 0.03 eV lower.", "At a charge of +3 the defect was also relaxed from the structure and spin that it has in DD-RSH-CAM, which gave no clearly lower state that it holds tightly. At a charge of +2 the defect was also relaxed from the structure and spin that it has in DD-RSH-CAM, which gave no clearly lower state that it holds tightly. At a charge of +1 the defect was also relaxed from the structure and spin that it has in DD-RSH-CAM, which gave no clearly lower state that it holds tightly.", "As the Fermi level rises through the gap, the defect's charge goes from +2 to +1, then 0. (+2/+1) lies 0.12 eV above the valence-band top and 2.94 eV below the conduction-band bottom. (+1/0) lies 0.46 eV above the valence-band top and 2.60 eV below the conduction-band bottom.", "Counting from the valence-band top, the study from r²SCAN's energies, in HSE06's gap of 3.03 eV on r²SCAN's structure, has (+2/+1) at 0.73 eV; (+1/0) at 1.02 eV.", "At a charge of 0, with five unpaired electrons and 86% of the atoms' spin on one Fe, it has 6 O at 2.05 to 2.12 Å, where In had 6 O at 2.18 Å. At a charge of +1, with four unpaired electrons and 91% of the atoms' spin on one Fe, it has 6 O at 1.91 to 2.18 Å, where In had 6 O at 2.18 Å. At a charge of +2, with three unpaired electrons and 89% of the atoms' spin on one Fe, it has 6 O at 1.90 to 1.95 Å, where In had 6 O at 2.18 Å.", "The defect's own relaxation in HSE06 gained 0.22 eV at +3, 0.04 eV at +2, 0.02 eV at +1 and 0.02 eV at 0.", "At a charge of +1 the defect can capture an electron from the conduction-band bottom, which frees 2.60 eV. Its luminescence isn't settled, since its levels aren't, so these numbers are only for information. The atoms then move, by 2.1 amu^½ Å in mass-weighted distance, and give 1.15 eV to phonons, so the emission peaks at 1.45 eV. Of that relaxation, 0.31 eV is the correction for the cell's size, mostly for the ions' polarisation beyond it. The motion and its forces are only those within the cell. By the forces that set off that motion, the phonons' mean energy is 66 meV, and so the Huang–Rhys factor is 17. That makes the band 0.65 eV wide at half its height in the cold, and 0.70 eV at 300 K. The two states' parabolas cross 0.46 eV up, which is the classical barrier to capture without light. Any error in HSE06's gap passes into these energies.", "Where Fe has a partly filled d or f shell, its levels are less sure, since its starting structures and spins come from semilocal functionals, and a hybrid too can misplace such a shell. That near the valence-band top, and at so high a charge, (+2/+1) may not lie in the gap at all, given the error of the correction for the cell's size."], "on DD-RSH-CAM": ["The defect's levels aren't settled, since at a charge of −1 a run didn't finish or didn't settle. The study goes on without counting those runs of the defect, so none of the numbers below is settled. That leaves no calculated state at a charge of −1, though one there may be stable. It may lie far lower, so any formation energy below may be far too high, and any charge beyond those that were calculated is a guess.", "Our DFT code then relaxed the perfect cell and nine of the defect's structures in DD-RSH-CAM, on the same lattice. The perfect cell's atoms moved by up to 0.02 Å, which gained 0.06 eV, and the defect's structures were given the same moves beforehand. The valence-band top and the gap of 4.49 eV are DD-RSH-CAM's by our DFT code for the crystal's own cell, whose atoms were relaxed likewise, but on a k-mesh and with its symmetry kept. That widened the gap by 0.06 eV. DD-RSH-CAM's share of exact exchange falls from 100% at short range to 24% at long range, which is the inverse of the crystal's electronic permittivity, and is half way between at 0.3 Å.", "At each structure's end our DFT code searched for a lower electronic state, with the net spin free. The atoms were held in that search, so it can miss a state that is lower only once they have moved. At a charge of +3 the state that counts is that search's, with six unpaired electrons, and lies 0.07 eV below the state with four unpaired electrons from which the search began, which is part of its gain on relaxing. At a charge of +2 the state that counts is that search's, with seven unpaired electrons, and lies 0.14 eV below the state with three unpaired electrons from which the search began, which is part of its gain on relaxing. At a charge of +1 the state that counts is that search's, with six unpaired electrons, and lies 0.12 eV below the state with four unpaired electrons from which the search began, which is part of its gain on relaxing.", "At a charge of +3 the defect was also relaxed from the structure and spin that it has in HSE06, which gave the state that counts, whose gain on relaxing is from there. At a charge of +2 the defect was also relaxed from the structure and spin that it has in HSE06, which gave no clearly lower state that it holds tightly. At a charge of +1 the defect was also relaxed from the structure and spin that it has in HSE06, which gave no clearly lower state that it holds tightly.", "As the Fermi level rises through the gap, the defect's charge goes from +3 to +1, then 0. (+3/+1) lies 1.07 eV above the valence-band top and 3.41 eV below the conduction-band bottom. It takes more than one electron at once (negative U), and there the charge +2 lies 0.13 eV higher. (+1/0) lies 1.21 eV above the valence-band top and 3.28 eV below the conduction-band bottom.", "Counting from the valence-band top, the study from r²SCAN's energies, in HSE06's gap of 3.0 eV, has (+2/+1) at 0.73 eV; (+1/0) at 1.02 eV. That puts (+2/+1) 2.30 eV and (+1/0) 2.01 eV below HSE06's conduction-band bottom.", "At a charge of 0, with five unpaired electrons and 89% of the atoms' spin on one Fe, it has 6 O at 2.05 to 2.11 Å, where In had 6 O at 2.18 Å. At a charge of +1, with six unpaired electrons and 74% of the atoms' spin on one Fe, it has 6 O at 2.00 to 2.12 Å, where In had 6 O at 2.18 Å. At a charge of +3, with six unpaired electrons and 57% of the atoms' spin on one Fe, it has 5 O at 1.93 to 2.10 Å, where In had 6 O at 2.18 Å (of which 1 O is now 2.59 Å away).", "The defect's own relaxation in DD-RSH-CAM gained 1.48 eV at +3, 1.15 eV at +2, 0.66 eV at +1 and 0.01 eV at 0.", "At a charge of +1 the defect can capture an electron from the conduction-band bottom, which frees 3.28 eV. Its luminescence isn't settled, since its levels aren't, so these numbers are only for information. The atoms then move, by 3.5 amu^½ Å in mass-weighted distance, and give 1.48 eV to phonons, so the emission peaks at 1.79 eV. Of that relaxation, 0.33 eV is the correction for the cell's size, mostly for the ions' polarisation beyond it. The motion and its forces are only those within the cell. By the forces that set off that motion, the phonons' mean energy is 42 meV, and so the Huang–Rhys factor is 35. That makes the band 0.59 eV wide at half its height in the cold, and 0.72 eV at 300 K. The two states' parabolas cross 0.54 eV up, which is the classical barrier to capture without light. Any error in DD-RSH-CAM's gap passes into these energies.", "Where Fe has a partly filled d or f shell, its levels are less sure, since its starting structures and spins come from semilocal functionals, and a hybrid too can misplace such a shell.", "No charge more positive than +3 was calculated, though it may reach one, so a level may be missing, and the formation energy too high."]}, "run_times": ["HSE06 single point, with a search for lower states, in our DFT code (63 atoms): 171 s on 8 vCPUs (AMD EPYC).", "HSE06 relaxation, with a search for lower states, in our DFT code (63 atoms): 124 s on 8 vCPUs (AMD EPYC).", "HSE06 band edges of the host in our DFT code (7 atoms): 11 s on 16 vCPUs (AMD EPYC).", "HSE06 relaxation of the host's own cell in our DFT code (7 atoms): 36 s on 8 vCPUs (AMD EPYC).", "HSE06 band edges of the host in our DFT code (7 atoms): 19 s on 8 vCPUs (AMD EPYC).", "HSE06 relaxation, with a search for lower states, in our DFT code, 6 runs (63 atoms): 19 to 100 s each on one H200.", "HSE06 relaxation, with a search for lower states, in our DFT code, 3 runs (63 atoms): 23 to 64 s each on one H100.", "DD-RSH-CAM single point, with a search for lower states, in our DFT code (63 atoms): 296 s on 8 vCPUs (AMD EPYC).", "DD-RSH-CAM relaxation, with a search for lower states, in our DFT code (63 atoms): 214 s on 8 vCPUs (AMD EPYC).", "DD-RSH-CAM band edges of the host in our DFT code (7 atoms): 19 s on 16 vCPUs (AMD EPYC).", "DD-RSH-CAM relaxation of the host's own cell in our DFT code (7 atoms): 60 s on 8 vCPUs (AMD EPYC).", "DD-RSH-CAM band edges of the host in our DFT code (7 atoms): 63 s on 8 vCPUs (Intel Xeon).", "DD-RSH-CAM relaxation, with a search for lower states, in our DFT code, 4 runs (63 atoms): 101 to 145 s each on one H100.", "DD-RSH-CAM relaxation, with a search for lower states, in our DFT code, 7 runs (63 atoms): 16 to 116 s each on one H200.", "HSE06 single point, with a search for lower states, in our DFT code (63 atoms): 15 s on one H200.", "DD-RSH-CAM single point, with a search for lower states, in our DFT code (63 atoms): 25 s on one H100."]}